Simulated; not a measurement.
{"formula": "Be", "space_group": "P6_3/mmc", "property": "the elastic constants, and the bulk, shear and Young's moduli", "method": {"name": "small strains, starting from the crystal as relaxed in revPBE+D3", "program": "our DFT code", "run_in": "revPBE+D3", "as_run": ["Our DFT code strained the relaxed crystal, in revPBE+D3."], "in_general": "The cell is strained slightly along each independent direction, its atoms are relaxed, and the elastic constants are read from the stresses, in the ground state's own method and magnetic order. The moduli are Hill's means for a dense polycrystal at 0 K. They say how a perfect crystal gives at first, and nothing of when it yields or breaks. Our DFT code, VASP or ABINIT gives the forces and stresses, and our own scripts fit the constants to them. Outside our DFT code they also relax the atoms, and they correct VASP's stress for its cutoff."}, "notes": ["Our DFT code strained the relaxed crystal, in revPBE+D3."], "structure": {"cell": {"a": 2.182, "c": 3.447}, "sites": [["Be", "2c", "1/3", "2/3", 0.25]], "relaxed_in": "revPBE+D3", "starting_structure": "a measured one from the Crystallography Open Database"}, "values": {"bulk_modulus_in_GPa": 140, "shear_modulus_in_GPa": 190, "Young's_modulus_in_GPa": 393}, "notes_on_the_results": {"notes": ["Elastic constants in GPa (atoms relaxed under strains of about 2%, x along a and y in the plane of a and b): C₁₁ = 371, C₁₂ = 32.6, C₁₃ = −1.3, C₃₃ = 462, C₄₄ = 198.", "A polycrystal, by Hill's mean: bulk modulus 140 GPa, shear modulus 190 GPa, Young's modulus 393 GPa, Poisson's ratio 0.03."]}, "run_times": {"this_calculation": ["Our DFT code, revPBE+D3 relaxation in a fixed cell for the elastic constants, 2 runs (2 atoms, 32,856 k-points, 1 step): 4 to 6 s each on 4 vCPUs.", "Our DFT code, revPBE+D3 relaxation in a fixed cell for the elastic constants, 2 runs (2 atoms, 32,856 k-points, 3 steps): 9 to 11 s each on 16 vCPUs (AMD EPYC).", "Together these used 6.0 vCPU-minutes."]}}